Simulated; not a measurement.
{"formula": "MnFe15", "space_group": "Pm-3m", "property": "relaxed structure and formation energy", "method": {"name": "r²SCAN", "program": "dft", "known_error": "On magnetic metals in our tests, it missed measured formation enthalpies by 0.08 eV per atom and volumes by 2% on average. Its competing phases and elements may have used one too. Put on one zero, their energies agreed within 0.13 meV per atom in nine of ten, but about one magnetic run in fifty ended in another state."}, "notes": ["A learned potential took the relaxation's first steps, and DFT finished it. No distortion of lower symmetry was looked for, except any that an order of spins or orbitals brings, so the crystal may be unstable against one.", "The hull is built from a list of measured and predicted phases of these elements, in the same method. Most of those were relaxed by a learned potential and then loosely by DFT, which in a few left the potential's cell as it was.", "In our tests the cohesive energies of 22 transition metals missed by 0.4 eV per atom on average, and a compound carries its elements' errors in proportion.", "The states at the Fermi level are averaged over about 0.1 eV.", "A label such as Fe1 counts that element's sites, in the structure's order.", "The formation energy is relative to antiferromagnetic δ-Mn (lower in r²SCAN than its usual form) and ferromagnetic bcc Fe.", "Our list of phases has no other structure of this formula, so none was compared.", "r²SCAN puts the magnetic metals Cr, Fe and Co too low in energy beside many of their compounds, so one that has been made can seem unstable, most of all where that element is among its competing phases. In our tests, the formation energies of CoSb, Co₂P, Zr₂Co, HfCo₂, FeGe, FeSi and Cr₃Si lay about 0.1 to 0.2 eV per atom above measured ones, but those of Pt's alloys with Cr or Fe (CrPt₃, FePt, FePt₃ and Fe₃Pt) lay about as far below.", "r²SCAN can give a metal moments that are too large, or that the real one lacks, and can choose the wrong order."], "values": {"formation_energy_eV_per_atom": 0.025, "energy_above_hull_meV_per_atom": 25, "cohesive_energy_eV_per_atom": 4.55, "band_gap_eV": 0.0, "states_at_fermi_level_per_eV_per_atom": 0.52, "unenhanced_sommerfeld_coefficient_mJ_per_K2_per_mol_of_atoms": 1.22, "density_g_per_cm3": 7.87, "volume_Å3_per_atom": 11.77, "magnetic_order": "ferrimagnetic", "kind_of_order_is_decided_in_this_method": true, "net_moment_μB_per_formula_unit": 35.36, "dimensions_of_bonding": 3, "is_polar": false, "nearest_neighbours_Å": {"Fe–Fe": 2.45, "Mn–Fe": 2.51}, "neighbours": {"Mn": "14 Fe (8 at 2.51 and 6 at 2.87 Å)", "Fe1": "14 Fe (8 at 2.45 and 6 at 2.87 Å)", "Fe2": "14 Fe (8 at 2.47 and 6 at 2.87 Å)", "Fe3": "12 Fe (8 at 2.49 and 4 at 2.87 Å) and 2 Mn at 2.87 Å", "Fe4": "13 Fe (7 at 2.45 to 2.49 and 6 at 2.83 to 2.90 Å) and 1 Mn at 2.51 Å"}, "lowest_mixture_of_other_formulas": [{"formula": "Fe", "share_of_atoms": 0.938}, {"formula": "Mn", "share_of_atoms": 0.062}], "energy_above_that_mixture_meV_per_atom": 25}, "structure": {"cell": {"a": 5.732}, "sites": [["Mn", "1a", 0, 0, 0], ["Fe", "1b", 0.5, 0.5, 0.5], ["Fe", "3c", 0, 0.5, 0.5], ["Fe", "3d", 0.5, 0, 0], ["Fe", "8g", 0.2528, 0.2528, 0.2528]], "relaxed_in": "r²SCAN", "before_relaxation": {"source": "a guess, made by putting other elements into another crystal's structure, and relaxing or resizing it with learned potentials", "space_group": "Pm-3m", "cell": {"a": 5.749}, "sites": [["Mn", "1a", 0, 0, 0], ["Fe", "1b", 0.5, 0.5, 0.5], ["Fe", "3c", 0, 0.5, 0.5], ["Fe", "3d", 0.5, 0, 0], ["Fe", "8g", 0.2525, 0.2525, 0.2525]]}}, "notes_on_the_results": {"notes": ["The relaxed crystal is itself among the listed phases, one built by analogy with a form of Fe₁₅Co."]}, "run_times": {"relaxation_and_ground_state": ["The learned potential PET-OMat, first guess at the structure, which DFT may not use (16 atoms): 11 s on 4 vCPUs (AMD EPYC).", "r²SCAN single point, 31 runs (16 atoms, spin-polarised): from 10 s (54 k-points) to 3.6 min (256 k-points, light settings) on 4 vCPUs (AMD EPYC), summing to 27 min.", "r²SCAN single point, 37 runs (spin-polarised): from 9 s to 70 s (both of those: 16 atoms, 256 k-points, light settings) on 16 vCPUs (AMD EPYC), summing to 15 min.", "r²SCAN relaxation, 3 runs (16 atoms, 256 k-points, spin-polarised): from 12 s (5 steps) to 47 s (6 steps) on 16 vCPUs (AMD EPYC), summing to 74 s.", "r²SCAN single point, with its SCF unconverged, 8 runs (16 atoms, 256 k-points, spin-polarised, light settings): 2.7 to 7.4 min each on 4 vCPUs (AMD EPYC), summing to 37 min.", "r²SCAN single point, 9 runs (16 atoms, 256 k-points, spin-polarised, light settings): 80 s to 9.8 min each on 16 vCPUs (AMD EPYC), summing to 30 min.", "r²SCAN single point, 3 runs (16 atoms, 256 k-points, spin-polarised, light settings): 78 s to 5.6 min each on 4 vCPUs (AMD EPYC), summing to 8.6 min.", "r²SCAN single point (16 atoms, 256 k-points, spin-polarised, light settings): 12 min on 32 vCPUs (AMD EPYC).", "r²SCAN single point with band energies (16 atoms, 1,024 k-points, bands at 55 k-points, spin-polarised): 37 s on 16 vCPUs (AMD EPYC).", "Together these used 24 vCPU-hours."]}}